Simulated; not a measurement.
{"formula": "CeAg2HgCl8", "space_group": "P2/m", "property": "effective masses", "method": {"name": "r²SCAN+rVV10 without spin–orbit coupling or phonons, as the bare bands' conductivity masses, averaged over each edge's carriers at 300 K", "program": "The DFT code and BoltzTraP2 26.3.1"}, "notes": ["A carrier's mass is the harmonic mean over directions.", "The distance to the next band is the least at one k-point, among the states within 0.1 eV of the edge.", "A density-of-states mass gives the effective density of states at 300 K, and can lie under the conductivity mass where a band isn't parabolic.", "Spin–orbit coupling on its heavy atoms can change the masses markedly.", "Values are capped at 50 mₑ. A heavier mass is only rough, and the interpolation's noise can make it far too light.", "Coordinates of k are in the reciprocal axes of the conventional cell.", "The remaining notes are on the crystal's structure and ground state.", "r²SCAN+rVV10 puts Cu's and Ag's filled d levels too high, so such a compound's gap is typically 1 to 2 eV too narrow, and can close.", "With spin–orbit coupling a gap in r²SCAN+rVV10 is usually too narrow, so it needn't be nearer the real one than the gap without."], "caution": "Some of these results are doubtful; see the notes after them.", "structure": {"cell": {"a": 6.03, "b": 8.276, "c": 6.262, "beta": 93.3}, "sites": [["Ag", "2i", 0, 0.2591, 0], ["Ce", "1g", 0.5, 0, 0.5], ["Hg", "1h", 0.5, 0.5, 0.5], ["Cl", "2m", 0.2383, 0, 0.1548], ["Cl", "2n", 0.2478, 0.5, 0.1813], ["Cl", "4o", 0.2571, 0.2315, 0.6647]], "relaxed_in": "r²SCAN+rVV10", "starting_structure": "a calculated one from the Alexandria database"}, "values": {"electron_mass_mₑ": "over 50", "electron_masses_by_direction_mₑ": {"at 18° from the normal to the bc plane": "over 50", "along b": "over 50", "at 18° from c": "over 50"}, "electron_density_of_states_mass_mₑ": 35, "effective_density_of_conduction_states_at_300_K_per_cm3": 5.3e+21, "conduction_bottom_at": "zone-boundary point k = (0.5, 0, 0)", "distance_to_the_next_conduction_band_eV": 0.12, "hole_mass_mₑ": 2.8, "hole_masses_by_direction_mₑ": {"along b": 1.1, "at 14° from [101]": 7.9, "at 12° from [10−1]": 18}, "hole_density_of_states_mass_mₑ": 5.6, "effective_density_of_valence_states_at_300_K_per_cm3": 3.3e+20, "valence_top_at": "Γ", "distance_to_the_next_valence_band_eV": 0.01}, "ground_state": {"method": "r²SCAN+rVV10", "program": "dft", "energy_above_hull_meV_per_atom": 26, "magnetic_order": "none"}, "notes_on_the_results": {"notes": ["The conduction band comes within 0.02 eV of its bottom at Γ too.", "Electrons, whose edge lies at the zone-boundary point k = (0.5, 0, 0): 970 mₑ at 18° from the normal to the bc plane, 2500 along b and 2700 at 18° from c, with a harmonic mean of 1700. Their band comes within 0.02 eV of that edge at Γ, where the gap counts as direct. Their density-of-states mass, with all bands and valleys, is 35.4 mₑ. At the edge's own wavevector, the next band lies 0.16 eV higher. Among the states within 0.1 eV of the edge, that vertical distance falls to about 0.12 eV.", "HSE06 puts the conduction bottom at zone-boundary point k = (0, 0, 0.5), so the electrons' masses may differ from these.", "The gap of these bands, 0.78 eV, is well under HSE06's with spin–orbit coupling, 1.82, so their edges may be other states than the real ones, or have other shapes.", "The conduction band may be cerium's 4f, which r²SCAN misplaces."], "on_the_method": {"known_error": "We have no test on bands as narrow as its electrons', whose masses depend strongly on the functional, and whose real carriers often hop as small polarons."}}, "run_times": {"this_property": ["r²SCAN+rVV10 single point with band energies, 6 runs (12 atoms, 72 k-points): from 9 s (bands at 58 k-points) to 30 s (bands at 320 k-points) on 16 vCPUs (Intel Xeon), summing to 2.1 min.", "BoltzTraP2, band interpolation and Boltzmann transport (12 atoms, 11 bands, 645 irreducible k-points): 26 s on 4 vCPUs (Intel Xeon).", "Together these used 35 vCPU-minutes."]}}